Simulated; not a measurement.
{"formula": "Ca3Ni2Ge4", "space_group": "C2/m", "property": "orbital make-up of the electronic states", "method": {"name": "r²SCAN, with Löwdin's projections of the states", "program": "our DFT code", "known_error": "In our tests on 61 crystals, our DFT code and VASP agreed within 0.05 eV on a centre and 1 point on a share nine times in ten, but another choice of orbitals often changes a share by 10 to 60% of itself, and typically moves a centre by 0.1 eV, or by 0.3 for an early metal's d and 0.7 for a metal's p."}, "notes": ["Our DFT code projects the states on free atoms' orbitals, made orthogonal by Löwdin's method, and our own script averages over energy, so counts and shares are approximate.", "A shell's centre is the mean energy of the middle 80% of its filled states, over all its element's atoms, and its marks are the means around their 10% and 90% points. Its count includes its share of the bonds, so a formally empty shell has one too.", "Energies are from the Fermi level, and states are counted down to −12 eV, or −17 for Ge 4s and Ge 4p. A shell may have gaps between its marks, so its centre is a mean and needn't be a level. Weight in a distant band can pull a mark far out, and the centre too.", "Densities of states are of both spins, and are converged to about 5%, except beside narrow peaks and in dips. Those at the Fermi level are averaged over about 0.1 eV, so beside a steep edge they take in its tail.", "The rest of the states lies in shells that aren't named, such as most elements' outer s, or in no orbital, as between the atoms. Most metals' empty p shells aren't projected on, so their neighbours' counts and shares take in part of that weight.", "The empty d shell of Ca is projected on for the shares, and not for the counts.", "The d shell of Ca is wide enough to take in part of the neighbours' states, so its weight at the Fermi level can be too high."], "structure": {"cell": {"a": 11.349, "b": 3.958, "c": 8.417, "beta": 97.93}, "sites": [["Ca", "2a", 0, 0, 0], ["Ca", "4i", 0.335, 0, 0.3394], ["Ni", "4i", 0.3908, 0, 0.7212], ["Ge", "4i", 0.0573, 0, 0.3818], ["Ge", "4i", 0.2839, 0, 0.9307]], "relaxed_in": "r²SCAN", "starting_structure": "a calculated one from the Alexandria database"}, "values": {"filled_shells": {"Ni 3d": {"electrons_per_atom": 9.0, "centre_eV": -1.78, "lower_mark_eV": -2.9, "upper_mark_eV": -0.8}, "Ge 4s": {"electrons_per_atom": 1.5, "centre_eV": -8.67, "lower_mark_eV": -10.8, "upper_mark_eV": -4.3}, "Ge 4p": {"electrons_per_atom": 3.4, "centre_eV": -2.66, "lower_mark_eV": -5.9, "upper_mark_eV": -0.6}}, "states_at_the_fermi_level_per_eV_per_atom": 0.39, "mean_states_per_eV_per_atom_in_ranges_from_the_fermi_level": {"−1.5 to 0 eV": 0.79, "−0.3 to 0 eV": 0.46, "0 to 0.3 eV": 0.42, "0 to 1.5 eV": 0.36}, "shares_at_the_fermi_level_percent": {"Ge 4p": 40, "Ni 3d": 28, "Ca 3d": 22, "Ge 4s": 3, "the rest": 7}, "states_at_the_fermi_level_per_eV_per_atom_of_its_element": {"Ca 3d": 0.26, "Ni 3d": 0.5, "Ge 4s": 0.023, "Ge 4p": 0.35}}, "ground_state": {"method": "r²SCAN", "program": "our DFT code", "energy_above_hull_meV_per_atom": 48, "magnetic_order": "none"}, "notes_on_the_results": {"notes": ["Within 1.5 eV of the Fermi level the density of states, per eV and atom and averaged over about 0.1 eV, is highest (2.40) at the lower end of that range. Within 1.5 eV of the Fermi level it is lowest (0.25) at +0.90 eV.", "The remaining notes are on the crystal's structure and ground state.", "Another structure of this formula, one from Alexandria in space group C2/m too but with its atoms arranged differently, lies 8 meV per atom below the crystal."]}, "run_times": {"this_property": ["Our DFT code, r²SCAN single point with density of states, 2 runs (9 atoms, 500 k-points, 2,592-point k-mesh for the density of states): 63 s to 1.8 min each on 16 vCPUs (Intel Xeon).", "Of these, the runs added for the analysis of the shells (methods run: r²SCAN) used 29 vCPU-minutes.", "Of these, the runs added for the analysis of the Fermi level (methods run: r²SCAN) used 17 vCPU-minutes.", "A calculation may also rest on runs that weren't added for it."]}}